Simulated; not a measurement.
{"material": "R-3m Sb(01-15) on P4/mmm MnPt(110)", "family": "joints between two conductors", "design": {"substrate": "MnPt", "film": "Sb", "fit": 1}, "method": "One abrupt interface between two stoichiometric slabs in vacuum, at 0 K, with the film strained to the substrate. Indices are on the axes of each space group's standard setting. Each crystal was relaxed beforehand in r²SCAN+rVV10 in VASP. The learned potential PET-MAD ranked its faces and endings, and with D3 chose the arrangement, and but for magnetic metals and some other magnets set the film's thinning and inner displacements and each slab's far face, which DFT holds as they are. r²SCAN+rVV10 in our DFT code (PAW, 480 eV, dipole correction) relaxed up to 6 Å on each side of the interface, and the same atoms of each slab alone, for up to three pairs of endings. The values are those of the pair with the highest work of separation less the cost of its two cuts, which is the potential's less what the bare slabs gain in DFT.", "check_against_measurements": {"summary": "The works were compared with published values for 30 pairs. The 6 pairs of solid elements, whose values rest on estimated surface energies, were 0.27 J/m² off (root mean square), but the 24 of a metal on a carbide, nitride or boride, mostly measured as liquid drops and then raised by 28% (the median by which the solid metals' calculated surface energies exceed their liquids' measured surface tensions), were 1.3 J/m² too high on average, and their differences hardly beat predicting none (1.15 against 1.26 J/m²). The work functions of 41 faces, nearly all of elements, were 0.31 eV off, and 0.11 eV too low on average. Works between other compounds, and the distance, are unchecked. About a fifth of the library was added after this comparison: most of its magnets, ordered alloys and semimetals, every crystal of over 24 atoms, and those with Pr, Nd or a noble gas.", "properties": {"work of separation": {"bar": "missed, with an error in a change of 1.18 J/m², against a bar of 0.45 and 1.44 for predicting no change", "least_change_taken_as_resolved": "1.45 J/m²"}, "contact potential": {"bar": "missed, with an error in a change of 0.41 eV, against a bar of 0.30 and 0.82 for predicting no change", "least_change_taken_as_resolved": "0.45 eV"}}}, "warnings": ["r²SCAN often makes a magnetic metal's moments too large, as it may MnPt's.", "Nothing tests how far the two crystals would react in time, or whether this interface could be grown. Other faces, endings or oxygen contents can give very different values."], "caution": "Some of these results are doubtful; see the notes after them.", "substrate": {"formula": "MnPt", "space_group": "P4/mmm", "lattice_lengths_A": [2.826, 2.826, 3.649], "face": "(110)", "cells_in_the_ending": 1, "outer_planes_before_relaxing": "MnPt, MnPt at 2.0 Å", "on_the_relaxed_bare_face": "each element's outermost atom lies at a depth of 0.0 Å for Mn and 0.2 Å for Pt", "bare_work_function_eV": 4.57}, "film": {"formula": "Sb", "space_group": "R-3m", "lattice_lengths_A": [4.33, 4.33, 11.337], "face": "(01-15)", "cells_in_the_ending": 1, "outer_planes_before_relaxing": "Sb, Sb at 0.7 Å, Sb at 1.9 Å, Sb at 2.6 Å", "note": "The lattice lengths are the unstrained crystal's, and the bare levels the strained film's.", "bare_work_function_eV": 4.18}, "fit": "3 cells of Sb(01-15) on 6 of MnPt(110), with [12-3-1] along [001], in 87.5 Å² and 108 atoms; the film is strained by −3.5% and −4.5% in the plane and +2.1% along its normal", "values": {"work_of_separation_J_per_m2": 1.86, "shortest_distance_across_A": 2.63, "contact_potential_eV": -0.39}, "standard_errors": {}, "definitions": {"work_of_separation_J_per_m2": "The energy to part the interface into two relaxed slabs, with the film still strained.", "shortest_distance_across_A": "The shortest distance between an atom of the substrate and one of the film.", "contact_potential_eV": "The film's work function less the substrate's, on the bare faces that join."}, "search": ["the learned potential PET-MAD, with D3's dispersion, relaxed 32 placings, and has a work of separation of 2.29 J/m² for this one", "MnPt ends, before relaxing and in one cell of its face, in MnPt, MnPt at 2.0 Å", "Sb ends, before relaxing and in one cell of its face, in Sb, Sb at 0.7 Å, Sb at 1.9 Å, Sb at 2.6 Å", "MnPt's (110) is (100) on the fcc-like axes that are often used for it", "the potential has no spin, and was given V in place of Mn", "in the search, magnetic MnPt kept its bulk's structure throughout"], "other_endings": [], "bonding": "shortest distance across 2.63 Å (Sb–Pt, the film's atom first); contacts within 1.17 times their covalent radii and 0.7 Å of both atoms' shortest: Sb–Pt 11.4 per nm² at 2.63–2.78 Å, Sb–Mn 11.4 per nm² at 2.69–3.05 Å", "magnetism": ["bulk MnPt is antiferromagnetic, with 4.0 µB on Mn, which came lowest from 6 collinear starts in VASP's r²SCAN before it was relaxed, by 72 meV for each magnetic atom; longer and non-collinear orders weren't tried, and the real crystal's may differ", "in our DFT code's spheres, which differ from VASP's, its magnetic atoms nearest the interface have 4.0 to 4.2 µB on Mn, against 4.3 µB on Mn at the bare face; inside the slab they have 4.0 µB on Mn", "MnPt's cells are counted as magnetic ones, and its slab's moments needn't cancel", "with spins started as in the bulk, the joined cell has −0.4 µB, and its parts −0.1"], "moments_of_the_structures_atoms_bohr_magnetons": [-0.04, -4.23, 4.04, -0.02, -0.01, -4.03, 4.02, -0.0, 0.02, -3.94, 3.96, 0.05, -0.04, -4.23, 4.04, -0.01, -0.0, -4.02, 4.0, -0.01, 0.02, -3.95, 4.2, 0.08, -0.04, -4.23, 4.04, -0.02, -0.0, -4.03, 4.01, 0.0, 0.03, -3.95, 4.07, 0.1, -0.04, -4.23, 4.04, -0.02, -0.0, -4.02, 4.01, -0.01, 0.01, -3.96, 4.01, 0.07, -0.04, -4.23, 4.04, -0.02, -0.0, -4.03, 4.01, -0.01, 0.02, -3.93, 4.01, 0.06, -0.04, -4.23, 4.04, -0.02, -0.0, -4.02, 3.99, 0.0, 0.03, -3.96, 4.13, 0.09, -0.0, 0.0, -0.0, 0.0, -0.01, 0.0, -0.0, -0.0, -0.02, 0.0, -0.09, -0.05, -0.0, -0.02, -0.0, -0.0, -0.0, 0.0, -0.0, -0.01, 0.0, -0.01, -0.0, -0.09, -0.01, 0.03, 0.0, 0.0, 0.0, -0.0, -0.02, 0.01, 0.0, 0.01, 0.0, 0.02], "structure": {"cell_A": [[-7.298, 0.0, 0.0], [-3.649, -11.988, 0.0], [0.0, 0.0, 35.84]], "symbols": "Pt Mn Mn Pt Pt Mn Mn Pt Pt Mn Mn Pt Pt Mn Mn Pt Pt Mn Mn Pt Pt Mn Mn Pt Pt Mn Mn Pt Pt Mn Mn Pt Pt Mn Mn Pt Pt Mn Mn Pt Pt Mn Mn Pt Pt Mn Mn Pt Pt Mn Mn Pt Pt Mn Mn Pt Pt Mn Mn Pt Pt Mn Mn Pt Pt Mn Mn Pt Pt Mn Mn Pt Sb Sb Sb Sb Sb Sb Sb Sb Sb Sb Sb Sb Sb Sb Sb Sb Sb Sb Sb Sb Sb Sb Sb Sb Sb Sb Sb Sb Sb Sb Sb Sb Sb Sb Sb Sb", "substrate_atoms": 72, "positions_from_the_learned_potential_A": [[-5.47, -7.99, 6.53], [-7.3, -5.99, 6.53], [-7.3, -7.99, 8.52], [-5.47, -5.99, 8.52], [-5.47, -7.99, 10.52], [-7.3, -5.99, 10.52], [-7.3, -7.99, 12.52], [-5.47, -5.99, 12.52], [-5.47, -7.99, 14.52], [-7.3, -5.99, 14.52], [-7.3, -7.99, 16.52], [-5.47, -5.99, 16.52], [-5.47, -4.0, 6.53], [-7.3, -2.0, 6.53], [-7.3, -4.0, 8.52], [-5.47, -2.0, 8.52], [-5.47, -4.0, 10.52], [-7.3, -2.0, 10.52], [-7.3, -4.0, 12.52], [-5.47, -2.0, 12.52], [-5.47, -4.0, 14.52], [-7.3, -2.0, 14.52], [-7.3, -4.0, 16.52], [-5.47, -2.0, 16.52], [-9.12, -7.99, 6.53], [-3.65, -5.99, 6.53], [-3.65, -7.99, 8.52], [-1.82, -5.99, 8.52], [-9.12, -7.99, 10.52], [-3.65, -5.99, 10.52], [-3.65, -7.99, 12.52], [-1.82, -5.99, 12.52], [-9.12, -7.99, 14.52], [-3.65, -5.99, 14.52], [-3.65, -7.99, 16.52], [-1.82, -5.99, 16.52], [-1.82, -4.0, 6.53], [-3.65, -2.0, 6.53], [-3.65, -4.0, 8.52], [-1.82, -2.0, 8.52], [-1.82, -4.0, 10.52], [-3.65, -2.0, 10.52], [-3.65, -4.0, 12.52], [-1.82, -2.0, 12.52], [-1.82, -4.0, 14.52], [-3.65, -2.0, 14.52], [-3.65, -4.0, 16.52], [-1.82, -2.0, 16.52], [-1.82, 0.0, 6.53], [-7.3, -9.99, 6.53], [-3.65, 0.0, 8.52], [-5.47, -9.99, 8.52], [-1.82, 0.0, 10.52], [-7.3, -9.99, 10.52], [-3.65, 0.0, 12.52], [-5.47, -9.99, 12.52], [-1.82, 0.0, 14.52], [-7.3, -9.99, 14.52], [-3.65, 0.0, 16.52], [-5.47, -9.99, 16.52], [-5.47, 0.0, 6.53], [-3.65, -9.99, 6.53], [0.0, 0.0, 8.52], [-9.12, -9.99, 8.52], [-5.47, 0.0, 10.52], [-3.65, -9.99, 10.52], [0.0, 0.0, 12.52], [-9.12, -9.99, 12.52], [-5.47, 0.0, 14.52], [-3.65, -9.99, 14.52], [0.0, 0.0, 16.52], [-9.12, -9.99, 16.52], [-4.95, -4.88, 29.31], [-3.8, -7.41, 28.65], [-8.35, -6.05, 27.39], [-6.01, -4.58, 26.69], [-4.47, -7.21, 25.63], [-2.17, -5.73, 24.78], [-6.71, -4.37, 23.47], [-5.57, -6.93, 22.84], [-2.96, -5.5, 21.41], [-7.88, -4.01, 20.84], [-7.28, -6.09, 18.44], [-3.64, -5.98, 18.46], [-6.16, -8.87, 29.31], [-5.02, -11.41, 28.65], [-9.56, -10.04, 27.39], [-7.22, -8.57, 26.69], [-5.69, -11.2, 25.63], [-3.38, -9.73, 24.78], [-7.93, -8.35, 23.56], [-6.77, -10.87, 22.85], [-4.1, -9.52, 21.28], [-8.96, -8.04, 20.93], [-7.3, -9.91, 18.48], [-3.69, -9.98, 18.39], [-3.73, -0.88, 29.31], [-2.59, -3.42, 28.65], [-7.13, -2.05, 27.39], [-4.79, -0.58, 26.69], [-3.26, -3.21, 25.63], [-0.95, -1.74, 24.78], [-5.47, -0.38, 23.52], [-4.34, -2.91, 22.84], [-1.67, -1.41, 21.46], [-6.48, -0.12, 20.83], [-5.1, -3.14, 18.84], [-2.9, -1.32, 18.77]], "relaxed_positions_A": [[-5.47, -7.99, 6.53], [-7.3, -5.99, 6.53], [-7.3, -7.99, 8.52], [-5.47, -5.99, 8.52], [-5.47, -7.99, 10.52], [-7.3, -5.99, 10.52], [-7.3, -7.99, 12.53], [-5.48, -6.0, 12.52], [-5.46, -7.99, 14.49], [-7.32, -5.98, 14.55], [-7.3, -8.04, 16.49], [-5.52, -5.98, 16.46], [-5.47, -4.0, 6.53], [-7.3, -2.0, 6.53], [-7.3, -4.0, 8.52], [-5.47, -2.0, 8.52], [-5.47, -4.0, 10.52], [-7.3, -2.0, 10.52], [-7.3, -4.0, 12.52], [-5.47, -2.0, 12.51], [-5.48, -4.01, 14.49], [-7.3, -2.01, 14.52], [-7.31, -3.94, 16.68], [-5.48, -2.0, 16.46], [-9.12, -7.99, 6.53], [-3.65, -5.99, 6.53], [-3.65, -7.99, 8.52], [-1.82, -5.99, 8.52], [-9.12, -7.99, 10.52], [-3.65, -5.99, 10.52], [-3.64, -7.99, 12.52], [-1.82, -5.99, 12.53], [-9.14, -7.99, 14.53], [-3.63, -5.98, 14.56], [-3.64, -7.94, 16.56], [-1.79, -5.96, 16.61], [-1.82, -4.0, 6.53], [-3.65, -2.0, 6.53], [-3.65, -4.0, 8.52], [-1.82, -2.0, 8.52], [-1.82, -4.0, 10.52], [-3.65, -2.0, 10.52], [-3.65, -4.0, 12.53], [-1.82, -2.0, 12.51], [-1.81, -4.0, 14.53], [-3.65, -2.0, 14.51], [-3.62, -3.9, 16.53], [-1.81, -2.01, 16.46], [-1.82, 0.0, 6.53], [-7.3, -9.99, 6.53], [-3.65, 0.0, 8.52], [-5.47, -9.99, 8.52], [-1.82, 0.0, 10.52], [-7.3, -9.99, 10.52], [-3.65, -0.0, 12.53], [-5.47, -9.98, 12.51], [-1.8, 0.01, 14.49], [-7.31, -10.0, 14.51], [-3.69, -0.07, 16.44], [-5.53, -10.0, 16.47], [-5.47, 0.0, 6.53], [-3.65, -9.99, 6.53], [0.0, 0.0, 8.52], [-9.12, -9.99, 8.52], [-5.47, 0.0, 10.52], [-3.65, -9.99, 10.52], [-0.0, -0.0, 12.51], [-9.13, -9.99, 12.52], [-5.51, -0.01, 14.5], [-3.64, -9.99, 14.58], [0.01, -0.1, 16.63], [-9.06, -10.03, 16.55], [-4.75, -4.93, 29.43], [-3.6, -7.46, 28.76], [-8.15, -6.1, 27.5], [-5.81, -4.63, 26.8], [-4.27, -7.26, 25.75], [-1.97, -5.78, 24.89], [-6.56, -4.42, 23.38], [-5.34, -6.97, 22.93], [-2.81, -5.53, 21.43], [-7.69, -4.07, 20.72], [-7.18, -6.33, 18.56], [-3.75, -5.74, 18.55], [-5.96, -8.93, 29.43], [-4.82, -11.46, 28.76], [-9.36, -10.09, 27.5], [-7.02, -8.62, 26.8], [-5.49, -11.26, 25.75], [-3.18, -9.78, 24.89], [-7.75, -8.41, 23.53], [-6.54, -10.95, 22.96], [-4.03, -9.55, 21.35], [-8.89, -8.09, 20.92], [-7.2, -10.2, 18.62], [-3.72, -9.94, 18.43], [-3.53, -0.93, 29.43], [-2.39, -3.47, 28.76], [-6.93, -2.1, 27.5], [-4.59, -0.63, 26.8], [-3.06, -3.26, 25.75], [-0.75, -1.79, 24.89], [-5.3, -0.42, 23.54], [-4.13, -2.96, 22.94], [-1.47, -1.49, 21.51], [-6.33, -0.12, 20.86], [-5.0, -2.77, 18.93], [-2.61, -1.2, 18.83]], "largest_force_eV_per_A": 0.059}, "notes_on_the_results": {"warnings": ["Sb has few states at its Fermi level, which its faces, strain or doping can therefore move, and it's calculated without spin–orbit coupling.", "The joined cell has rearranged, moving an atom of Sb in Sb by 1.7 Å, and another search could end elsewhere."]}, "run_times": ["structure search with the learned potential PET-MAD and D3 (108 atoms): 254 s on 16 vCPUs (AMD EPYC).", "r²SCAN+rVV10 relaxation of a slab in our DFT code, 3 runs (36 to 108 atoms): 29 to 1,776 s each on 16 vCPUs (AMD EPYC, Intel Xeon).", "r²SCAN+rVV10 single point of a slab in our DFT code, 2 runs (72 to 108 atoms): 89 to 477 s each on 60 vCPUs (Intel Xeon).", "r²SCAN+rVV10 single point of a slab in our DFT code (36 atoms): 84 s on 16 vCPUs (Intel Xeon)."]}